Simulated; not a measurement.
{"formula": "LiScUS4", "space_group": "Imma", "property": "magnetic ground state among collinear orders", "method": {"name": "r²SCAN", "program": "dft", "known_error": "On compounds of Ce, Yb and the actinides in our tests, it told rightly whether a magnet has a net moment or is an antiferromagnet in 29 of 41, and gave moments to 30 of 43 that have no magnetic order. Its competing phases and elements may have used any of our builds. Put on one zero, their energies agreed within 0.13 meV per atom in nine of ten, but about one magnetic run in fifty ended in another state."}, "notes": ["The moments are spins alone, and a site's is that within a sphere whose radius is about 0.4 of its atom's shortest bond.", "A label such as S1 counts that element's sites, in the structure's order.", "The values with spin–orbit coupling rest on a further run, with no atom moved and the spins started along c. All the others leave it out. A small change in an actinide's spin doesn't show that the coupling matters little.", "The polarisation is averaged over about 0.1 eV.", "A partly filled 5f shell has several states in r²SCAN, and a calculation can end in one that is up to 0.1 eV per atom above the lowest, with another gap and another ranking of the magnetic orders.", "The moments on uranium are the spins alone, without the orbital moment, which opposes the spin and is usually as large or larger. The real moments on uranium, and their order, may be quite different, or they may vanish.", "r²SCAN can give a metal moments that are too large, or that the real one lacks, and can choose the wrong order."], "caution": "Some of these results are doubtful; see the notes after them.", "values": {"magnetic_order": "ferromagnetic", "kind_of_order_is_decided_in_this_method": true, "net_moment_μB_per_formula_unit": 2.0, "magnetisation_T": 0.14, "site_moments_μB": {"U": 1.89, "S1": -0.04, "S2": -0.05}, "spin_polarisation_at_fermi_level_percent": 100, "whole_band_gap_of_the_insulating_spin_eV": 2.56, "with_spin_orbit": {"sizes_of_spin_moments_μB": {"U": 1.77}, "net_spin_moment_μB_per_formula_unit": 1.9}, "without_it_on_the_same_k_points": {"sizes_of_spin_moments_μB": {"U": 1.89}, "net_spin_moment_μB_per_formula_unit": 2.0}, "list_of_orders": [{"order": "parallel spins", "energy_meV_per_magnetic_atom": 0}, {"order": "spins opposed in none of the U–U pairs at 4.04 Å and half at 6.59 Å", "energy_meV_per_magnetic_atom": 5.9}, {"order": "spins opposed in half of the U–U pairs at 4.04 Å and half at 6.59 Å", "energy_meV_per_magnetic_atom": 10.3}, {"order": "spins opposed in none of the U–U pairs at 4.04 Å and all at 6.59 Å", "energy_meV_per_magnetic_atom": 11.1}, {"order": "spins opposed in all of the U–U pairs at 4.04 Å and half at 6.59 Å", "energy_meV_per_magnetic_atom": 15.0}]}, "structure": {"cell": {"a": 7.51, "b": 8.074, "c": 10.826}, "sites": [["Li", "4e", 0, 0.25, 0.6362], ["Sc", "4c", 0.25, 0.25, 0.25], ["U", "4a", 0, 0, 0], ["S", "8h", 0, 0.027, 0.2476], ["S", "8i", 0.2409, 0.25, 0.0097]], "relaxed_in": "r²SCAN", "starting_structure": "a calculated one from the Alexandria database"}, "ground_state": {"method": "r²SCAN", "program": "dft", "energy_above_hull_meV_per_atom": 30}, "notes_on_the_results": {"notes": ["By their coarse meshes of k-points, the list's energies can be several meV off.", "This is the lowest state found from nine collinear starts. The list's distances and energies, per U, are from rougher runs with fewer k-points, on the structure relaxed from parallel spins. With the full k-points, and relaxed only where that promised a gain, the best other state lies 5.8 meV per U higher. The list leaves out further states, from +26 up.", "It is a half-metal, with its gap in the minority spin. r²SCAN puts the filled 5f levels of uranium too high and the empty ones too low, which can close a gap, and then makes its magnetic order and spin polarisation unreliable.", "The ground state's bands, in r²SCAN, touch or overlap only slightly, and that functional can close a real gap."]}}